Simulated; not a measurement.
{"formula": "CaIr3Si2", "space_group": "Imma", "property": "Bader charges", "method": {"name": "r²SCAN, with Bader's analysis of the density", "program": "our DFT code", "known_error": "In our tests on over 100 crystals, our DFT code's and VASP's mean charges of an element differed by 0.01 e in the median, and by about 0.3 e at most, in perchlorates, where our DFT code's match a calculation with all the electrons."}, "notes": ["Sites are numbered by element in the order of the structure's list, and are given only where an element's atoms differ by 0.05 e or more.", "A Bader charge is not an oxidation state: in a salt it's usually smaller, and in an alloy it also counts how the atoms share the space.", "Our own script averages the atoms' charges, and gives any maximum of the density on a bond between two like atoms of a non-metal or metalloid to those atoms.", "Electrons between the atoms, as in an electride, count as an atom's unless the density has a maximum there.", "The values leave out spin–orbit coupling."], "values": {"mean_charges_e": {"Ca": 1.45, "Ir": -1.26, "Si": 1.17}, "charges_of_unlike_sites_e": {"Ir1": -1.12, "Ir2": -1.34}, "mean_basin_volumes_Å3": {"Ca": 12.8, "Ir": 21.5, "Si": 9.5}}, "structure": {"cell": {"a": 7.082, "b": 9.726, "c": 5.598}, "sites": [["Ca", "4e", 0, 0.25, 0.7225], ["Ir", "4c", 0.25, 0.25, 0.25], ["Ir", "8f", 0.2833, 0, 0], ["Si", "8h", 0, 0.0784, 0.1973]], "relaxed_in": "r²SCAN", "starting_structure": "a calculated one, made by putting other elements into a structure from the Materials Project or the Crystallography Open Database and relaxing it with the learned potential PET-OMat"}, "ground_state": {"method": "r²SCAN", "program": "our DFT code", "energy_above_hull_meV_per_atom": 27, "magnetic_order": "none"}, "run_times": {"this_property": ["Our DFT code, r²SCAN single point with Bader charges (12 atoms, 576 k-points): 18 s on 16 vCPUs (AMD EPYC)."]}}